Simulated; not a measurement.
{"formula": "BaAl2Te4", "space_group": "P4/nbm", "property": "spin–orbit splittings at the band edges", "method": {"name": "r²SCAN with spin–orbit coupling", "program": "dft", "known_error": "In our tests on 11 semiconductors with no atom heavier than tellurium, r²SCAN's split-off energies were typically 5% under the measured ones (in Carrier and Wei, arXiv:cond-mat/0403409), while its gaps are usually too narrow, and its spin splittings have had only one test against measurement (Sakano et al., arXiv:1205.3005)."}, "notes": ["The bands, and so the gap, were made self-consistent with spin–orbit coupling, with no atom moved.", "The crystal has an inversion, which with time reversal keeps every level twofold, so no band's spins are split.", "The remaining notes are on the crystal's structure and ground state.", "The gap in r²SCAN+rVV10 is typically 20 to 30% too narrow, by our tests.", "With spin–orbit coupling a gap in r²SCAN+rVV10 is usually too narrow, so it needn't be nearer the real one than the gap without."], "caution": "Some of these results are doubtful; see the notes after them.", "values": {"r²SCAN_gap_without_the_coupling_eV": 1.97, "r²SCAN_gap_with_the_coupling_eV": 1.73, "valence_top_at": "Γ", "conduction_bottom_at": "Γ", "valence_spin_splitting_meV": 0, "valence_spin_splitting_coefficient_α_eV_Å": 0, "conduction_spin_splitting_meV": 0, "conduction_spin_splitting_coefficient_α_eV_Å": 0}, "structure": {"origin_choice": 2, "cell": {"a": 8.551, "c": 6.709}, "sites": [["Ba", "2a", 0.25, 0.25, 0], ["Al", "2c", 0.75, 0.25, 0], ["Al", "2d", 0.75, 0.25, 0.5], ["Te", "8m", 0.0821, 0.9179, 0.2513]], "relaxed_in": "r²SCAN+rVV10", "starting_structure": "a measured one from the Crystallography Open Database"}, "ground_state": {"method": "r²SCAN+rVV10", "program": "dft", "energy_above_hull_meV_per_atom": 0, "magnetic_order": "none"}, "notes_on_the_results": {"notes": ["Without the coupling, the valence edge at Γ has three levels within 68 meV. With it, the second pair of levels there lies 37 meV lower than the first, and the third 483 meV lower. The closest fit to one threefold level has a split-off energy of 461 meV. That doesn't count as a value, since without the coupling another level lies only 189 meV beyond them, and may be among those pairs.", "Without the coupling, the conduction edge isn't a threefold level that lies clear of the other bands, so it gets no split-off energy."]}, "run_times": {"this_property": ["r²SCAN single point, 2 runs (14 atoms): 11 s (24 k-points) and 13 s (72 k-points) on 4 vCPUs (AMD EPYC).", "r²SCAN single point with band energies (14 atoms, 24 k-points, bands at 34 k-points): 9 s on 16 vCPUs (AMD EPYC).", "r²SCAN single point with band energies (14 atoms, 24 k-points, bands at 11 k-points): 12 s on 4 vCPUs (AMD EPYC).", "r²SCAN+SOC single point with band energies (14 atoms, 24 k-points, with a search for the band edges over many further k-points): 17 s on 16 vCPUs (AMD EPYC).", "Together these used 9.3 vCPU-minutes."]}}